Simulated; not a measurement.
{"formula": "Zn4Se3S", "space_group": "P-43m", "property": "point defect", "of": {"defect": "Se vacancy"}, "method": {"name": "DD-RSH-CAM supercell at one k-point, with the atoms relaxed from where r²SCAN left them after a search in PBEsol, and corrected for its size, with r²SCAN's changes of energy in a larger supercell of 96 atoms", "program": "VASP 6.6.1, with our DFT code for the band gap and the permittivities, and pydefect 0.10.1 for the correction", "known_error": "Seven anion vacancies' levels were 0.2 eV from measured ones on average; those tests had no larger supercell and no relaxation in the hybrid."}, "notes": ["The remaining notes are on the crystal's structure and ground state.", "The gap in r²SCAN is typically 20 to 30% too narrow, by our tests."], "caution": "Some of these results are doubtful; see the notes after them.", "values": {"host_band_gap_eV": 3.21, "stable_charges": [2, 0, -1, -2], "transition_levels": [{"charges": "+2/0", "above_valence_band_eV": 1.73, "below_conduction_band_eV": 1.48}, {"charges": "0/-1", "above_valence_band_eV": 2.8, "below_conduction_band_eV": 0.42}, {"charges": "-1/-2", "above_valence_band_eV": 2.95, "below_conduction_band_eV": 0.27}]}, "structure": {"cell": {"a": 5.597}, "sites": [["Zn", "4e", 0.2436, 0.2436, 0.2436], ["Se", "3c", 0, 0.5, 0.5], ["S", "1a", 0, 0, 0]], "relaxed_in": "r²SCAN", "starting_structure": "an ordered model of a disordered alloy, made by putting other elements into a structure from the Materials Project or the Crystallography Open Database and relaxing it with the learned potential PET-OMat"}, "ground_state": {"method": "r²SCAN", "program": "our DFT code", "energy_above_hull_meV_per_atom": 7, "magnetic_order": "none"}, "notes_on_the_results": {"notes": ["Charges from +2 to −4 were calculated, in a supercell of 48 atoms whose images lie 9.7 Å apart. There, at one mean-value k-point, away from Γ, VASP relaxed 19 defect structures with PBEsol, and then, with r²SCAN, the best at each charge that the defect held. A relaxation stops, often at its first step in the second functional, once it is predicted to gain under 4 meV more in the first or 8 meV in the second, and that gain is counted. One that runs out of steps may have up to 50 meV left. The size correction (after Kumagai and Oba) uses a static permittivity of 9.3.", "VASP then relaxed the perfect cell and eight of the defect's structures in DD-RSH-CAM, on the same lattice. The perfect cell's atoms moved by up to 0.03 Å, which gained 0.01 eV, and the defect's structures were given the same moves beforehand. The valence-band top is the perfect cell's highest level, moved by r²SCAN's step from its k-point to the true top. The gap of 3.21 eV is DD-RSH-CAM's by our DFT code on r²SCAN's structure, less the 0.01 eV by which relaxing narrowed it at the cell's k-point. DD-RSH-CAM's share of exact exchange falls from 100% at short range to 16% at long range, which is the inverse of the crystal's electronic permittivity, and is half way between at 0.4 Å.", "With r²SCAN, VASP also relaxed the states that are stable or nearly so in a larger supercell, of 96 atoms whose images lie 13.7 Å apart, and corrected them likewise. That changed their energies by +0.01 eV at +2, −0.07 eV at +1, −0.06 eV at 0, −0.07 eV at −1 and −0.01 eV at −2. DD-RSH-CAM wasn't run in that cell, and its energies at those charges are given the same changes.", "As the Fermi level rises through the gap, the defect's charge goes from +2 to 0, then −1, then −2. (+2/0) lies 1.73 eV above the valence-band top and 1.48 eV below the conduction-band bottom. It takes more than one electron at once (negative U), and there the charge +1 lies 0.33 eV higher. (0/−1) lies 2.80 eV above the valence-band top and 0.42 eV below the conduction-band bottom. (−1/−2) lies 2.95 eV above the valence-band top and 0.27 eV below the conduction-band bottom.", "Counting from the valence-band top, the study from r²SCAN's energies, in HSE06's gap of 2.6 eV, has (+2/0) at 1.40 eV; (0/−2) at 2.31 eV. That puts (+2/0) 1.18 eV and (0/−2) 0.28 eV below HSE06's conduction-band bottom.", "At a charge of +2, its 4 nearest Zn (at first 2.45 Å away) move about 0.5 Å outwards. At a charge of 0, its 4 nearest Zn (at first 2.45 Å away) move by up to 0.2 Å outwards and 0.7 Å inwards. At a charge of −1, with one unpaired electron and 58% of the atoms' spin on four Zn, its 4 nearest Zn (at first 2.45 Å away) move about 0.5 Å inwards. At a charge of −2, its 4 nearest Zn (at first 2.45 Å away) move about 0.5 Å inwards.", "The defect's own relaxation in DD-RSH-CAM gained 0.04 eV at +2, 0.03 eV at +1, 0.09 eV at 0, 0.06 eV at −1, 0.07 eV at −2, 0.06 eV at −3 and 0.08 eV at −4.", "The following capture's numbers are only for information, and aren't settled, since one of its two states isn't counted as stable. At a charge of +1 the defect can capture an electron from the conduction-band bottom, which frees 1.81 eV. The atoms then move, by 7.3 amu^½ Å in mass-weighted distance, and give 1.12 eV to phonons, so the emission peaks at 0.68 eV. Of that relaxation, 0.11 eV is the correction for the cell's size, mostly for the ions' polarisation beyond it. The motion and its forces are only those within the cell. By the forces that set off that motion, the phonons' mean energy is 15 meV, and so the Huang–Rhys factor is 76. That makes the band 0.30 eV wide at half its height in the cold, and 0.57 eV at 300 K. The two states' parabolas cross 0.10 eV up, which is the classical barrier to capture without light. Any error in DD-RSH-CAM's gap passes into these energies. This capture is at the level (+1/0), 1.41 eV above the valence-band top and 1.81 eV below the conduction-band bottom. That isn't among the levels above, since the state at a charge of +1 misses being stable by 0.33 eV where it comes nearest. In that state, with one unpaired electron and 44% of the atoms' spin on two Zn, its 4 nearest Zn (at first 2.45 Å away) move by up to 0.4 Å outwards and 0.2 Å inwards.", "That near the conduction-band bottom, and at so high a charge, (−1/−2) may not lie in the gap at all, given the error of the correction for the cell's size.", "The charge −1 is stable by only 0.08 eV, which is within this method's error, so it may not be stable at all."]}, "run_times": {"this_property": ["Our DFT code, r²SCAN DFPT permittivity and Born charges with their ground state (8 atoms, 5×5×5 k-mesh, 5×5×5 k-mesh for the density and further k-points of its own for the field's response): 40 s on 4 vCPUs (Intel Xeon).", "Our DFT code, RPA@r²SCAN dielectric matrix at one q-point with its ground state (8 atoms, 4 k-points, 732 empty bands, 150 eV screening cutoff): 12 s on 16 vCPUs (AMD EPYC).", "Our DFT code, DD-RSH-CAM single point (8 atoms, 54 k-points): 19 s on 16 vCPUs (AMD EPYC).", "Our DFT code, r²SCAN single point (8 atoms, 54 k-points): 5 s on 4 vCPUs (AMD EPYC).", "Our DFT code, HSE06 single point (8 atoms, 54 k-points): 9 s on 16 vCPUs (AMD EPYC).", "Our DFT code, r²SCAN single point with band energies (8 atoms, 108 k-points, bands at 4 k-points): 7 s on 4 vCPUs (AMD EPYC).", "Our DFT code, r²SCAN DFPT Γ-point phonons, permittivity and Born charges with their ground state (8 atoms, 5×5×5 k-mesh, 5×5×5 k-mesh for the density and further k-points of its own for the field's response): 20 s on 16 vCPUs (AMD EPYC).", "pydefect, finite-size charge corrections, 38 runs: 1 to 3 s each on 4 vCPUs (AMD EPYC), summing to 77 s.", "Its runs, timed or not, include those on the perfect crystal, and the semilocal search for the defect's structures."]}}